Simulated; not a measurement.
{"formula": "La5RhIn2", "space_group": "Pbam", "property": "Bader charges", "method": {"name": "r²SCAN, with Bader's analysis of the density", "program": "our DFT code", "known_error": "In our tests on over 100 crystals, our DFT code's and VASP's mean charges of an element differed by 0.01 e in the median, and by about 0.3 e at most, in perchlorates, where our DFT code's match a calculation with all the electrons."}, "notes": ["Sites are numbered by element in the order of the structure's list, and are given only where an element's atoms differ by 0.05 e or more.", "A Bader charge is not an oxidation state: in a salt it's usually smaller, and in an alloy it also counts how the atoms share the space.", "Our own script averages the atoms' charges, and gives any maximum of the density on a bond between two like atoms of a non-metal or metalloid to those atoms.", "Electrons between the atoms, as in an electride, count as an atom's unless the density has a maximum there."], "structure": {"cell": {"a": 8.217, "b": 12.659, "c": 4.96}, "sites": [["La", "2a", 0, 0, 0], ["La", "4g", 0.1301, 0.3016, 0], ["La", "4h", 0.1869, 0.5719, 0.5], ["Rh", "2c", 0, 0.5, 0], ["In", "4h", 0.0808, 0.8321, 0.5]], "relaxed_in": "r²SCAN", "starting_structure": "a calculated one from the Alexandria database"}, "values": {"mean_charges_e": {"La": 1.11, "Rh": -2.04, "In": -1.76}, "charges_of_unlike_sites_e": {"La1": 0.95, "La2": 1.19, "La3": 1.11}, "mean_basin_volumes_Å3": {"La": 27.9, "Rh": 34.9, "In": 41.7}}, "ground_state": {"method": "r²SCAN", "program": "our DFT code", "energy_above_hull_meV_per_atom": 9, "magnetic_order": "none"}, "run_times": {"this_property": ["Our DFT code, r²SCAN single point with Bader charges (16 atoms, 180 k-points): 28 s on 16 vCPUs (AMD EPYC)."]}}